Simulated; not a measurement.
{"formula": "Ti2Ni", "space_group": "Fd-3m", "property": "surface energy and work function", "of": {"face": "(1 0 0)", "termination": "half a plane of Ti, with 2 Ni at 0.38 Å beneath it as cut"}, "method": {"name": "r²SCAN on a slab", "program": "dft", "known_error": "In our r²SCAN tests on four faces of Fe and Ni, work functions were 0.25 to 1.0 eV too low, and Fe's mean surface energy matched measurement; other magnets' are untested."}, "notes": ["The slab was started in the crystal's magnetic order, and no other was tried at the face.", "The surface stress is rough: in our test on one face of a metal, it went from 0.8 to 1.9 N/m with the mesh and the thickness.", "The cut leaves half of one plane on each side, and a face that ends in a whole plane can have very different values.", "The cut breaks 28.5 Ti–Ni (2.49 to 2.89 Å) and 28.5 Ti–Ti (2.90 to 2.99 Å) bonds per nm², for the two new faces together.", "The slab is bare and stoichiometric. A learned potential (PET-OMat) chose its cut and starting positions, from which r²SCAN relaxed it. A reconstruction may have been missed, and no other thickness was tried."], "caution": "Some of these results are doubtful; see the notes after them.", "structure": {"origin_choice": 2, "cell": {"a": 11.24}, "sites": [["Ti", "16c", 0, 0, 0], ["Ti", "48f", 0.4385, 0.125, 0.125], ["Ni", "32e", 0.2165, 0.2165, 0.2165]], "relaxed_in": "r²SCAN", "starting_structure": "a measured one from the Crystallography Open Database", "slab": {"atoms": 96, "thickness_A": 11.2, "surface_cell": {"a": 7.95, "b": 15.9, "gamma": 90.0}}}, "values": {"surface_energy_J_per_m2": 2.23, "work_function_eV": 3.69, "tensile_surface_stress_averaged_over_directions_N_per_m": 2.6, "outer_atoms_move_out_from_slab_middle_A": {"Ti": -0.08}}, "ground_state": {"method": "r²SCAN", "program": "dft", "energy_above_hull_meV_per_atom": 0, "magnetic_order": "ferromagnetic", "kind_of_order_is_decided_in_this_method": false}, "notes_on_the_results": {"notes": ["Another cut of this face gives 2.28 J/m², as the mean of its two sides.", "Another cut of this face, which the learned potential puts about as low or lower, wasn't calculated to the end or failed a check.", "The remaining notes are on the crystal's structure and ground state.", "The magnetic order is undecided, since the lowest states are too close to rank with confidence. DFT often gives a metal weak moments that the real one lacks, so this one's may not be real."]}, "run_times": {"this_property": ["The learned potential PET-OMat, first guess at the structure, which DFT may not use (24 atoms): 8 s on 4 vCPUs (AMD EPYC).", "The learned potential PET-OMat, screening and relaxations of candidate slabs, 3 runs (at most 96 atoms): from 79 s (1 face) to 2.7 min (5 faces) on 16 vCPUs, summing to 5.6 min.", "r²SCAN relaxation in a fixed cell, 7 runs (spin-polarised, cell with vacuum): from 12 min (48 atoms, 25 k-points, 6 steps) to 5.0 h (96 atoms, 15 k-points, 8 steps) on 16 vCPUs, summing to 17 h.", "r²SCAN relaxation in a fixed cell (48 atoms, 25 k-points, spin-polarised, cell with vacuum, 7 steps): 34 min on 32 vCPUs (Intel Xeon).", "r²SCAN single point, 10 runs (spin-polarised): from 4.5 min (24 atoms, 490 k-points) to 2.2 h (24 atoms, 595 k-points) on 16 vCPUs, summing to 5.4 h.", "r²SCAN single point, 8 runs (spin-polarised): from 8.5 min (24 atoms, 595 k-points) to 2.6 h (48 atoms, 280 k-points) on 32 vCPUs, summing to 6.9 h.", "Together these used 605 vCPU-hours.", "These runs were for 8 cuts of its faces together."]}}